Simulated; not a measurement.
{"formula": "Na2SiO2(OH)2·4H2O", "space_group": "P-1", "property": "Seebeck coefficient against doping and temperature", "of": {"carriers": "electrons"}, "method": {"name": "Boltzmann equation at a constant relaxation time, on r²SCAN's bands with spin–orbit coupling and without rVV10", "program": "The DFT code and BoltzTraP2 26.3.1", "known_error": "In our only tests with gaps over 1 eV in r²SCAN, on three oxides and TiCoSb, whose gaps reach 2.2 eV, it fell short of all 14 measured coefficients, typically by a third."}, "notes": ["BoltzTraP2 interpolated the bands from 139 k-points that symmetry leaves distinct, and misses further points near the edges by about 1 meV.", "Each mass is that of one parabolic band with as many electrons and the same conductivity or Seebeck coefficient.", "The values without an axis are for grains of all orientations side by side. In so low a symmetry the axes are the conductivity's principal ones, which are found anew at each doping and temperature.", "While one sign of carrier conducts, the coefficient depends on how the relaxation time changes with energy, and not on its length. The second set of values has scattering in proportion to the density of states, which in doped crystals missed measurements by more, nearly always falling short, and sometimes had the wrong sign.", "The highest power factor is sought among the dopings of 10¹⁷ to 10²¹ per cm³ that give the coefficient the carriers' own sign, and leave the Fermi level within 0.5 eV of the gap.", "Doping only moves the Fermi level in the static crystal's bands, which is crude at 10²¹ per cm³. Phonon drag and polarons are left out, and whether the crystal can be so doped or so heated isn't calculated.", "The remaining notes are on the crystal's structure and ground state.", "The gap in r²SCAN+rVV10 is typically 20 to 30% too narrow, by our tests."], "caution": "Some of these results are doubtful; see the notes after them.", "structure": {"cell": {"a": 6.593, "b": 7.843, "c": 8.425, "alpha": 108.71, "beta": 98.05, "gamma": 105.1}, "sites": [["Na", "2i", 0.129, 0.3133, 0.1612], ["Na", "2i", 0.3168, 0.5429, 0.6502], ["H", "2i", 0.0062, 0.8437, 0.2143], ["H", "2i", 0.0703, 0.7697, 0.5797], ["H", "2i", 0.1395, 0.1671, 0.4131], ["H", "2i", 0.1533, 0.469, 0.8915], ["H", "2i", 0.2488, 0.1908, 0.8454], ["H", "2i", 0.2821, 0.9181, 0.4399], ["H", "2i", 0.2912, 0.6869, 0.9879], ["H", "2i", 0.3846, 0.6795, 0.4051], ["H", "2i", 0.422, 0.139, 0.0422], ["H", "2i", 0.4586, 0.68, 0.2385], ["Si", "2i", 0.4699, 0.0359, 0.2667], ["O", "2i", 0.0868, 0.2745, 0.4215], ["O", "2i", 0.1286, 0.2398, 0.8729], ["O", "2i", 0.1722, 0.5959, 0.8868], ["O", "2i", 0.2598, 0.9761, 0.3511], ["O", "2i", 0.3254, 0.8167, 0.5766], ["O", "2i", 0.3847, 0.1541, 0.1551], ["O", "2i", 0.4198, 0.5964, 0.3032], ["O", "2i", 0.4876, 0.1483, 0.857]], "relaxed_in": "r²SCAN+rVV10", "starting_structure": "a calculated one from the Materials Project"}, "values": {"net_doping_per_cm3": [1e+18, 1e+19, 1e+20, 1e+21], "seebeck_coefficient_microvolt_per_K": {"300 K": [-410, -218, -71, null], "600 K": [-499, -303, -127, null], "900 K": [-552, -355, -170, null]}, "seebeck_coefficient_with_scattering_by_density_of_states_microvolt_per_K": {"300 K": [-361, -176, -47, null], "600 K": [-452, -258, -91, null], "900 K": [-504, -308, -128, null]}, "seebeck_coefficient_by_axis_microvolt_per_K": {"best conducting": {"300 K": [-410, -219, -70, null], "600 K": [-499, -303, -127, null], "900 K": [-552, -355, -171, null]}, "second": {"300 K": [-410, -218, -71, null], "600 K": [-499, -303, -127, null], "900 K": [-552, -355, -170, null]}, "third": {"300 K": [-409, -218, -71, null], "600 K": [-499, -304, -128, null], "900 K": [-552, -355, -170, null]}}, "conductivity_over_relaxation_time_1e18_per_ohm_m_s": {"300 K": [0.053, 0.53, 5.2, null], "600 K": [0.053, 0.52, 5.1, null], "900 K": [0.051, 0.51, 5.0, null]}, "conductivity_over_relaxation_time_by_axis_1e18_per_ohm_m_s": {"best conducting": {"300 K": [0.054, 0.54, 5.3, null], "600 K": [0.053, 0.53, 5.2, null], "900 K": [0.052, 0.52, 5.1, null]}, "second": {"300 K": [0.053, 0.53, 5.2, null], "600 K": [0.052, 0.52, 5.1, null], "900 K": [0.051, 0.51, 5.0, null]}, "third": {"300 K": [0.053, 0.53, 5.2, null], "600 K": [0.052, 0.52, 5.1, null], "900 K": [0.051, 0.51, 5.0, null]}}, "fermi_level_above_the_conduction_band_bottom_eV": {"300 K": [-0.06, 0.01, 0.15, null], "600 K": [-0.17, -0.04, 0.13, null], "900 K": [-0.3, -0.12, 0.1, null]}, "conductivity_mass_in_electron_masses": {"300 K": [0.53, 0.53, 0.54, null], "600 K": [0.54, 0.54, 0.55, null], "900 K": [0.55, 0.55, 0.56, null]}, "seebeck_mass_in_electron_masses": {"300 K": [0.52, 0.52, 0.52, null], "600 K": [0.52, 0.52, 0.52, null], "900 K": [0.53, 0.53, 0.53, null]}, "highest_power_factor_over_relaxation_time_1e10_W_per_m_K2_s": {"300 K": 3.0, "600 K": 8.3, "900 K": 15}, "doping_at_that_power_factor_per_cm3": {"300 K": 3e+19, "600 K": 9e+19, "900 K": 2e+20}, "seebeck_coefficient_at_that_power_factor_microvolt_per_K": {"300 K": -129, "600 K": -135, "900 K": -131}, "gap_of_these_bands_eV": 5.24}, "ground_state": {"method": "r²SCAN+rVV10", "program": "dft", "energy_above_hull_meV_per_atom": 3, "magnetic_order": "none"}, "notes_on_the_results": {"notes": ["The bands have a gap of 5.24 eV, against a gap of 5.24 eV without spin–orbit coupling. Without spin–orbit coupling the ground state has a narrower gap, of 5.13 eV, but these bands' own was kept.", "Within 0.3 eV of their bottom, the conduction bands have minima at Γ (one valley).", "A null Seebeck coefficient at one doping is where the Fermi level would lie over 0.5 eV beyond the gap, which wasn't calculated."]}, "run_times": {"this_property": ["r²SCAN single point, 2 runs (42 atoms): 7 s (36 k-points) and 17 s (120 k-points) on 16 vCPUs (AMD EPYC).", "r²SCAN single point with band energies, 2 runs (42 atoms, 36 k-points): 11 s (bands at 30 k-points) and 21 s (bands at 145 k-points) on 16 vCPUs (AMD EPYC).", "r²SCAN+SOC single point with band energies, 3 runs (42 atoms, 36 k-points): from 28 s (bands at 7 k-points) to 1.8 min (bands at 111 k-points) on 16 vCPUs, summing to 3.0 min.", "BoltzTraP2, band interpolation and Boltzmann transport (42 atoms, 15 bands, 139 irreducible k-points): 6 s on 4 vCPUs (Intel Xeon).", "BoltzTraP2, band interpolation and search for valleys (42 atoms, 15 bands, 139 irreducible k-points): 3 s on 4 vCPUs (Intel Xeon).", "Together these used 64 vCPU-minutes."]}}